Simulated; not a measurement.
{"formula": "NdRh2Ge2", "space_group": "I4/mmm", "property": "electric field gradients and quadrupole couplings", "method": {"name": "r²SCAN", "program": "our DFT code", "known_error": "In our tests on 74 crystals, 83 quadrupole couplings of various elements lay typically 10% from the measured ones, and within 25% four times in five, though small ones can be far off."}, "notes": ["The gradients are for atoms at rest. Vzz is the tensor's principal value of largest size. A coupling is the size of eQVzz/h, for the isotope's tabulated quadrupole moment Q (Stone, IAEA, INDC(NDS)-0833, 2021).", "In our tests on five metals of lanthanides with 4f in the core, each relaxed in both codes, our DFT code's and VASP's gradients at atoms other than the lanthanide and Pt differed by up to a quarter, and small ones and their asymmetries by more.", "Any hyperfine field from the 4f moments of Nd is left out.", "The remaining notes are on the crystal's structure and ground state.", "Nd is calculated as trivalent, with its 4f electrons held in the core, so their moment and levels are left out. Its PAW file is pslibrary's, regenerated with an added f projector that was set by agreement with VASP."], "caution": "Some of these results are doubtful; see the notes after them.", "values": {"sites": {"Nd": {"Vzz_1e21_V_per_m2": null}, "Rh": {"Vzz_1e21_V_per_m2": -2.52, "asymmetry": 0.0}, "Ge": {"Vzz_1e21_V_per_m2": 5.3, "asymmetry": 0.0, "Vzz_axis": "along c (towards a neighbouring Ge)", "isotope": "73Ge", "quadrupole_coupling_size_MHz": 25.1, "highest_NQR_line_MHz": 4.19}}}, "structure": {"cell": {"a": 4.153, "c": 10.475}, "sites": [["Nd", "2a", 0, 0, 0], ["Rh", "4d", 0, 0.5, 0.25], ["Ge", "4e", 0, 0, 0.375]], "relaxed_in": "r²SCAN", "starting_structure": "a measured one from the Crystallography Open Database"}, "ground_state": {"method": "r²SCAN", "program": "our DFT code", "energy_above_hull_meV_per_atom": 0, "magnetic_order_without_4f_moments": "none"}, "notes_on_the_results": {"notes": ["In 10²¹ V/m², Vzz comes out as −6.26 (asymmetry 0.00) at Nd. That isn't given as a value, since the 4f electrons are frozen as a round shell, which leaves out their own gradient.", "By Löwdin's projections, Ge's p orbital along the axis of Vzz holds 0.90 electrons, and the two across it 1.01 each on average. These counts move charge from anions to cations, so they compare only between sites with like neighbours, and to about 0.03 electron. In our tests an imbalance of under 0.2 electron followed the gradient poorly.", "At Rh, a coarser mesh of k-points may change the gradient by up to a quarter, or by 0.04 × 10²¹ V/m² where it is small.", "The remaining notes are on the crystal's structure and ground state.", "Learned potentials relaxed some other structures of this formula and put them higher, and DFT didn't calculate them, so one may still be lower."]}, "run_times": {"this_property": ["Our DFT code, r²SCAN single point with electric field gradients, 2 runs (5 atoms): 32 s (4,608 k-points) and 36 s (2,025 k-points) on 4 vCPUs.", "Our DFT code, r²SCAN single point (5 atoms, 972 k-points): 29 s on 4 vCPUs (Intel Xeon).", "Together these used 6.5 vCPU-minutes."]}}